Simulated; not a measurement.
{"formula": "AlWO4", "space_group": "C2/m", "property": "point defect", "of": {"defect": "N on O's site", "site": ["O", "4i", 0.3851, 0, 0.2226]}, "method": {"name": "r²SCAN supercell at one k-point, searched from several starting structures in PBEsol, relaxed in VASP, given its energies by single points in our DFT code, corrected for its size, and set against HSE06's band edges", "program": "VASP 6.6.1 for the supercells' structures, with our DFT code for their energies, our DFT code for the band edges and the permittivity, and pydefect 0.10.1 for the correction", "known_error": "Twenty-four acceptors' levels were 0.26 eV from measured ones on average, and mostly too deep; formation energies were 0.5 eV off for Schottky and Frenkel pairs, nearly all in halides, and a like calculation of neutral oxygen vacancies was 0.8 eV off. All those tests but the oxygen vacancies' had VASP's energies for the supercells, and not our DFT code's. The cells weren't relaxed again in our DFT code, which would usually change the energies only slightly. A capture's relaxation and emission peak are more sensitive to that."}, "notes": ["The remaining notes are on the crystal's structure and ground state.", "The gap in r²SCAN is typically 20 to 30% too narrow, by our tests."], "structure": {"cell": {"a": 9.112, "b": 5.72, "c": 4.56, "beta": 92.32}, "sites": [["Al", "4i", 0.2395, 0, 0.511], ["W", "4g", 0, 0.2721, 0], ["O", "4i", 0.0978, 0, 0.8001], ["O", "4i", 0.3851, 0, 0.2226], ["O", "8j", 0.1503, 0.2539, 0.3021]], "relaxed_in": "r²SCAN", "starting_structure": "a measured one from the Crystallography Open Database"}, "values": {"host_band_gap_eV": 2.34, "stable_charges": [1, 0, -1], "transition_levels": [{"charges": "+1/0", "above_valence_band_eV": null, "below_conduction_band_eV": null}, {"charges": "0/-1", "above_valence_band_eV": null, "below_conduction_band_eV": null}], "formation_energy_with_fermi_level_at_valence_band_top_eV": {"+1": null, "0": 1.27, "-1": 2.82}, "formation_energy_with_fermi_level_in_mid_gap_eV": null, "growth_for_these_energies": {"favours_the_defect": "most", "chemical_potentials_from_elements_at_0_K_eV": {"N": -1.03, "O": -3.19}, "in_equilibrium_with": ["N₂ gas at 1000 K and 1 bar", "elemental W", "solid Al₂O₃ from the Materials Project"]}, "unpaired_electrons": {"+1": null, "0": 1, "-1": 0}, "capture_of_a_carrier": {"charge_before": -1, "captures": "hole", "zero_phonon_line_eV": 1.55, "relaxation_energy_eV": null, "mean_phonon_energy_meV": null, "huang_rhys_factor": null, "classical_barrier_to_nonradiative_capture_eV": null, "emission_peak_if_radiative_eV": null, "emission_width_at_300_K_eV": null}}, "ground_state": {"method": "r²SCAN", "program": "our DFT code", "energy_above_hull_meV_per_atom": 0, "magnetic_order": "none"}, "notes_on_the_results": {"notes": ["Charges from +1 to −1 were calculated, in a supercell of 96 atoms whose images lie 10.8 Å apart. There, at one mean-value k-point, away from Γ, VASP relaxed eight defect structures with PBEsol, and then, with r²SCAN, the best at each charge that the defect held. A relaxation stops, often at its first step in the second functional, once it is predicted to gain under 4 meV more in the first or 8 meV in the second, and that gain is counted. One that runs out of steps may have up to 50 meV left. The size correction (after Kumagai and Oba) uses a static permittivity of 9 to 31 by axis. Of three sites it is on the one that is lowest at a charge of −1, by 0.49 and 0.66 eV in PBEsol. Its other charges were started only there, and on another site its levels may differ.", "Aligned by the mean electrostatic potential, HSE06's valence-band top lies 0.64 eV below r²SCAN's, and its conduction-band bottom 0.28 eV above r²SCAN's, whose gap is 1.41 eV with the supercell's settings. These values leave out spin–orbit coupling, which narrows the ground state's gap by 0.02 eV. Unless it is said below, a deep level stays put while those edges move, so its depth changes by that edge's shift.", "The formation energies and levels are from single points in our DFT code with r²SCAN, at the same k-point, on the structures that VASP relaxed: the perfect cell's and the defect's at charges of +1, 0 and −1. The elements' energies are our DFT code's too, as the chemical potentials are. The structures, the spins, the orbitals that decide which states count and the relaxation that follows a capture are VASP's. So are r²SCAN's own gap and band edges above, and the energy by which the perfect crystal traps a carrier, which therefore compares only roughly with the energies here.", "At a charge of −1, it has 1 Al at 1.91 Å and 2 W at 1.92 Å, where O had 1 Al at 1.91 Å and 2 W at 1.98 Å. At a charge of 0, with one unpaired electron and 77% of the atoms' spin on two W, it has 2 W at 1.90 Å and 1 Al at 2.01 Å, where O had 1 Al at 1.91 Å and 2 W at 1.98 Å. At a charge of +1, it has 2 W at 1.86 Å and 1 Al at 2.18 Å, where O had 1 Al at 1.91 Å and 2 W at 1.98 Å.", "At a charge of −1 the defect can capture a hole from the valence-band top, which frees 1.55 eV. The energy that the atoms then give to phonons is uncertain, since before they move the captured carrier may lie partly in a band, so it isn't given, and nor is what follows from it. Any error in HSE06's gap passes into these energies. The hole is taken from its band's edge, though by this method it first traps itself in this crystal, by perhaps 0.91 eV, which would lower the zero-phonon line by as much.", "N₂ and O₂ are taken as no richer than at 1000 K and 1 bar, and all else is at 0 K. With the Fermi level near enough to the valence-band top its energy is below zero, so it would form until it had pushed the Fermi level back.", "The charge 0 came out stable by no more than this method's error, so it may not be stable at all. Only the nearest neighbours are listed, so longer bonds may be left out.", "With two or more holes, this defect may have a lower structure than the search found, since the atoms around it can then bond or move in more ways than were tried. So the values that this is likeliest to change aren't given, and the others are for the structures that were found."]}, "run_times": {"this_property": ["Our DFT code, r²SCAN single point, 5 runs: from 4 s (12 atoms, 80 k-points) to 2.4 min (96 atoms, 1 k-point, charged cell) on 4 vCPUs, summing to 6.5 min.", "Our DFT code, HSE06 single point with band energies (12 atoms, 126 k-points, bands at 4 k-points): 43 s on 16 vCPUs (AMD EPYC).", "Our DFT code, r²SCAN single point with band energies (12 atoms, 189 k-points, bands at 4 k-points): 7 s on 4 vCPUs (AMD EPYC).", "Our DFT code, r²SCAN DFPT Γ-point phonons, permittivity and Born charges with their ground state (12 atoms, 192 k-points, 256-point k-mesh for the field's response in a reduced basis): 5.9 min on 16 vCPUs (AMD EPYC).", "pydefect, finite-size charge corrections, 9 runs: 2 s each on 4 vCPUs (AMD EPYC), summing to 18 s.", "Its runs, timed or not, include those on the perfect crystal, and any on an element, but not those behind its hull of competing phases."]}}